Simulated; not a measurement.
{"formula": "Sr3P14", "space_group": "P2_1/c", "property": "band gap", "method": {"name": "HSE06, without phonons or spin–orbit coupling, but for the values that name the coupling", "program": "dft", "known_error": "In our tests on 150 semiconductors to which it gave 1 to 4 eV, HSE06 missed the measured gap by 0.3 eV on average, and was up to about 1 eV too narrow in ionic ones."}, "notes": ["HSE06's band edges were sought on its k-mesh, at points where the ground state's bands lie at or near their edges, and where its own levels pointed to a narrower gap. So a place that symmetry doesn't fix is usually taken from those bands, and is only rough.", "Coordinates of k are in the reciprocal axes of the conventional cell."], "values": {"band_gap_eV": 2.54, "gap_type": "indirect", "valence_top_at": "near k = (0.43, 0.06, −0.58)", "conduction_bottom_at": "near k = (0, 0, 0.33)", "least_direct_gap_eV": 2.58, "least_direct_gap_at": "near k = (0.44, 0.08, −0.54)", "band_gap_with_spin_orbit_eV": 2.53}, "structure": {"cell": {"a": 6.386, "b": 12.804, "c": 11.782, "beta": 122.72}, "sites": [["Sr", "2a", 0, 0, 0], ["Sr", "4e", 0.1954, 0.1578, 0.3872], ["P", "4e", 0.0273, 0.1472, 0.6461], ["P", "4e", 0.2454, 0.2273, 0.1376], ["P", "4e", 0.2526, 0.0021, 0.684], ["P", "4e", 0.2792, 0.0822, 0.859], ["P", "4e", 0.3796, 0.7079, 0.7287], ["P", "4e", 0.3888, 0.6758, 0.5485], ["P", "4e", 0.4266, 0.5516, 0.8186]], "relaxed_in": "r²SCAN", "starting_structure": "a calculated one from the Materials Project"}, "ground_state": {"method": "r²SCAN", "program": "dft", "energy_above_hull_meV_per_atom": 3, "band_gap_eV": 2.1, "magnetic_order": "none"}, "notes_on_the_results": {"notes": ["The gap with spin–orbit coupling is HSE06's, less the 0.01 eV that the coupling takes from the gap in r²SCAN on this structure."]}, "run_times": {"this_property": ["HSE06 single point with band energies (34 atoms, 12 k-points, bands at 6 k-points): 30 s on 32 vCPUs (AMD EPYC).", "r²SCAN+SOC single point with band energies (34 atoms, 12 k-points, with a search for the band edges over many further k-points): 47 s on 16 vCPUs (AMD EPYC).", "Together these used 29 vCPU-minutes.", "Of these, the runs added for a study of the band edges with spin–orbit coupling (methods run: r²SCAN+SOC) used 13 vCPU-minutes.", "A calculation may also rest on runs that weren't added for it."]}}